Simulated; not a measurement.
{"formula": "BaFeF4", "space_group": "Cmc2_1", "property": "electronic permittivity and Born charges", "method": {"name": "HSE06 perturbation theory, with the ions held, on the structure from r²SCAN+U (U = 2.5 eV on Fe), in its magnetic order and averaged over that order's domains", "program": "dft", "known_error": "In our tests of HSE06 on 15 magnetic insulators, beside four in which it gave no value or didn't finish, the electronic permittivity was typically 6% from the measured one, and no crystal's mean error was much over 10%, except in two compounds of Eu, whose values were 20 and 51% too high."}, "notes": ["The indices and the reflectance, at normal incidence, hold well below the gap and above the vibrations, and the polarisability is by Clausius and Mossotti's relation. A single permittivity is a mean over directions, and the single index and the reflectance follow from the mean electronic permittivity. The principal indices are listed lowest first, and the birefringence is their spread.", "Tensors have x along a and y in the plane of a and b, and a Born tensor is that of the atom at its site's listed position, with a row for each direction of the field. An element's sites are numbered in the structure's order.", "The structure's stability wasn't tested in HSE06.", "The remaining notes are on the crystal's structure and ground state.", "In our tests on five chlorides and bromides, the gap in r²SCAN with a U was up to 1.5 eV too narrow. We have tested no fluoride, whose gap may be several eV too narrow.", "r²SCAN+U can choose the wrong magnetic order, or give one to a crystal that really has none."], "values": {"electronic_permittivity": 2.36, "refractive_index": 1.54, "principal_refractive_indices": [1.516, 1.538, 1.552], "birefringence": 0.036, "reflectance_below_the_gap": 0.045, "electronic_polarisability_Å3_per_formula_unit": 6.8, "electronic_permittivity_tensor": [[2.41, 0, 0], [0, 2.3, 0], [0, 0, 2.37]], "born_charges_e": [{"site": "Ba", "mean": 2.66, "tensor": [[2.87, 0, 0], [0, 2.45, 0.19], [0, 0.17, 2.67]]}, {"site": "Fe", "mean": 2.24, "tensor": [[2.16, 0, 0], [0, 2.35, -0.08], [0, -0.08, 2.22]]}, {"site": "F1", "mean": -1.21, "tensor": [[-1.75, 0, 0], [0, -0.87, -0.08], [0, -0.08, -1.02]]}, {"site": "F2", "mean": -1.25, "tensor": [[-1.14, 0, 0], [0, -1.39, -0.04], [0, 0.01, -1.23]]}, {"site": "F3", "mean": -1.25, "tensor": [[-1.22, 0, 0], [0, -1.11, -0.1], [0, -0.15, -1.43]]}, {"site": "F4", "mean": -1.19, "tensor": [[-0.92, 0, 0], [0, -1.44, -0.3], [0, -0.31, -1.21]]}]}, "structure": {"cell": {"a": 4.293, "b": 14.907, "c": 5.719}, "sites": [["Ba", "4a", 0, 0.1509, 0], ["Fe", "4a", 0, 0.4124, 0.035], ["F", "4a", 0, 0.0826, 0.5392], ["F", "4a", 0, 0.302, 0.2385], ["F", "4a", 0, 0.3248, 0.7627], ["F", "4a", 0, 0.4677, 0.3867]], "relaxed_in": "r²SCAN+U (U = 2.5 eV on Fe)", "starting_structure": "a measured one from the Crystallography Open Database"}, "ground_state": {"method": "r²SCAN+U", "program": "dft", "energy_above_hull_meV_per_atom": 0, "magnetic_order": "antiferromagnetic"}, "run_times": {"this_property": ["HSE06 single point (24 atoms, 8 k-points, spin-polarised): 4.0 min on 16 vCPUs (Intel Xeon).", "HSE06 DFPT permittivity and Born charges with their ground state (24 atoms, 8 k-points, spin-polarised): 13 min on 16 vCPUs (AMD EPYC).", "Together these used 4.5 vCPU-hours."]}}